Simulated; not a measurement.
{"material": "amorphous In₆₁Ga₃₂Zn₇ oxide", "nominal_atomic_percent": {"Ga": 12.98, "In": 24.75, "O": 59.43, "Zn": 2.84}, "how_its_cells_were_made": "The learned potential PET-MAD-S 1.6 cooled 6 melts of about 101 atoms (starting temperature 3300 to 3600 K) at 76 to 240 K/ps, with its pressure corrected to DFT's, to 45% of their starting temperature, and then to 300 K in a few ps. VASP, in r²SCAN+rVV10 without spin, then relaxed each glass's atoms and volume at 0 K. Springs kept the hot anions from pairing. So fast a quench leaves more disorder than a real glass has, and the composition may really crystallise or unmix.", "cell": "Number 3 of 6. One cell's values scatter about the glass's.", "atoms_in_the_cell": {"Ga": 13, "In": 25, "O": 60, "Zn": 3}, "structure": {"method": "A learned potential's quench, last relaxed in r²SCAN+rVV10 by our DFT code.", "cubic_cell_side_angstrom": 10.869, "positions_angstrom": {"Ga": [[3.06, 8.16, 6.5], [9.78, 6.06, 10.15], [10.07, 9.87, 2.12], [1.77, 6.23, 8.74], [3.16, 1.72, 6.22], [6.84, 3.5, 7.63], [0.92, 7.37, 1.12], [2.68, 10.05, 8.59], [8.81, 7.19, 2.56], [0.23, 4.61, 2.55], [1.23, 4.33, 5.55], [2.91, 2.32, 9.2], [8.2, 0.8, 7.23]], "In": [[5.42, 1.22, 9.16], [8.67, 9.2, 5.08], [0.34, 7.21, 4.85], [7.64, 7.93, 10.36], [10.6, 8.65, 8.22], [8.53, 2.02, 2.35], [6.03, 4.88, 2.6], [10.59, 1.55, 4.76], [7.87, 6.34, 7.65], [4.5, 4.87, 5.58], [4.25, 7.53, 0.14], [8.4, 4.7, 4.91], [6.04, 7.72, 4.77], [7.95, 3.79, 10.73], [3.42, 10.45, 4.05], [3.21, 7.22, 3.5], [2.28, 10.53, 0.55], [2.3, 2.27, 2.74], [6.37, 1.84, 4.7], [3.43, 4.65, 0.67], [0.11, 2.72, 0.21], [10.39, 3.7, 7.94], [6.45, 9.83, 2.04], [5.17, 1.87, 1.37], [8.3, 0.18, 10.17]], "O": [[3.46, 6.01, 9.53], [8.99, 1.83, 0.27], [0.84, 3.42, 3.79], [7.43, 8.38, 3.26], [6.84, 3.26, 1.53], [4.68, 8.9, 3.38], [1.88, 1.0, 4.4], [6.63, 0.89, 2.89], [6.38, 7.62, 8.56], [8.49, 9.92, 1.15], [5.78, 4.93, 7.32], [1.74, 7.8, 7.73], [9.93, 4.21, 9.91], [10.24, 8.44, 6.19], [1.22, 4.94, 7.57], [3.39, 0.55, 9.71], [9.46, 1.45, 8.4], [6.81, 2.83, 9.3], [7.82, 5.77, 9.94], [4.92, 6.13, 3.88], [2.1, 5.99, 4.85], [4.15, 2.31, 7.81], [0.75, 6.57, 10.31], [9.3, 7.23, 0.75], [6.94, 10.83, 8.39], [6.72, 9.41, 5.8], [8.87, 9.23, 9.29], [9.22, 0.2, 5.84], [9.92, 0.56, 3.04], [4.02, 2.91, 10.57], [0.19, 6.44, 2.59], [6.89, 1.96, 6.67], [0.34, 2.73, 6.33], [8.0, 5.62, 3.0], [2.97, 8.94, 10.27], [2.71, 6.94, 1.53], [9.77, 6.74, 8.42], [9.93, 8.5, 3.48], [3.65, 0.45, 2.07], [2.34, 8.68, 4.84], [4.42, 6.94, 6.36], [1.11, 2.51, 9.21], [10.4, 5.29, 5.15], [4.52, 0.97, 5.16], [5.16, 5.75, 0.89], [2.97, 3.5, 5.63], [6.2, 3.93, 4.6], [4.1, 3.39, 2.44], [7.69, 6.67, 5.62], [6.0, 8.52, 0.53], [2.12, 0.51, 7.17], [9.72, 3.76, 1.71], [0.85, 10.16, 9.11], [8.47, 4.31, 7.16], [6.2, 0.52, 0.16], [0.78, 9.2, 1.4], [4.02, 9.41, 7.47], [1.52, 4.1, 1.22], [8.61, 2.63, 4.36], [1.2, 1.28, 1.2]], "Zn": [[5.99, 9.29, 7.58], [0.44, 0.93, 8.02], [4.89, 6.35, 8.27]]}}, "density": {"method": "The volume that VASP's r²SCAN+rVV10 gave after the learned potential's quench.", "known_error": "It was 4% from the measured density (root mean square) in 45 oxide glasses and dense films.", "g_per_cm3": 6.38}, "thermal_conductivity": {"method": "Calculated by the harmonic theory of Allen and Feldman, in r²SCAN+rVV10 without spin, by our plane-wave PAW DFT code. That relaxed the cell's atoms again at its volume, to 0.003 eV/Å, and found its force constants by perturbation theory, at 500 eV and Γ. They were interpolated to 4×4×4 wavevectors, with the long-ranged forces of the Born charges. A mode's diffusivity sums its couplings to the others by the heat flux, and we gave that sum's delta function a Gaussian's standard deviation of 0.98 meV, which is four spacings of the lower half of the modes. The modes have Bose–Einstein statistics, and the structure is frozen at every temperature. Anharmonicity, the long free paths of sound waves, any electrons' heat and a film's interfaces are left out.", "known_error": "It usually reads low, and it failed its check on films. For about 55 bulk oxide glasses at room temperature, it gave a median 0.8 of the measured value, and 0.65 to 1.1 for eight in ten. About a quarter of those were measured as diffusivities, which we multiplied by our own heat capacities. For 19 oxide and nitride films the median was 0.8 too, but that range was 0.5 to 1.6, and it predicted the changes between one laboratory's films no better than assuming none. In–Zn and In–Ga–Zn oxides read 0.45 to 0.75, and no oxide of Hf or Zr could be checked. Other temperatures are nearly unchecked, and the cold values can be much lower still, as Si₃N₄'s was at 100 K.", "at_300_k_w_per_m_k": 0.809, "along_x_y_and_z_at_300_k_w_per_m_k": [0.819, 0.801, 0.808], "by_temperature_w_per_m_k": {"100 K": 0.463, "150 K": 0.603, "200 K": 0.699, "250 K": 0.764, "300 K": 0.809, "400 K": 0.865, "500 K": 0.895, "600 K": 0.912}}, "dielectric_response": {"method": "Perturbation theory in r²SCAN+rVV10 by our DFT code, on a shifted 2×2×2 mesh, with the ions' part from the harmonic modes at Γ. One soft mode can dominate that part in a cell.", "known_error": "These weren't themselves checked against measurements. In 356 oxide cells both constants were a median 2% above those of a method in VASP, whose static constant erred by about 25% against measured oxides. That one was 1.6 to 1.8 times too high for five of nine films with much La or Zr, and only 0.4 to 0.6 of the four highest measured constants, those of Nb₂O₅, SrTa₂O₆, LaLuO₃ and a bismuth borate.", "electronic_dielectric_constant": 4.26, "static_dielectric_constant": 17.8, "mean_born_charges_e": {"Ga": 2.97, "In": 3.26, "O": -2.11, "Zn": 2.12}}, "notes_on_the_results": {"remarks": ["2 of the 6 melts showed Bragg peaks at first, and ended amorphous only when cooled again, faster."]}, "run_times": ["r²SCAN+rVV10 relaxation, perturbation theory with a field and Allen–Feldman sums in our DFT code (101 atoms): 592 s on 16 vCPUs (AMD EPYC)."]}